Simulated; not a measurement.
{"formula": "FrLiF2", "space_group": "C2/c", "property": "electric field gradients and quadrupole couplings", "method": {"name": "r²SCAN", "program": "dft", "known_error": "In our tests on 74 crystals, 83 quadrupole couplings of various elements lay typically 10% from the measured ones, and within 25% four times in five, though small ones can be far off."}, "notes": ["The gradients are for atoms at rest. Vzz is the tensor's principal value of largest size. A coupling is the size of eQVzz/h, for the isotope's tabulated quadrupole moment Q (Stone, IAEA, INDC(NDS)-0833, 2021). A site's number counts its element's sites in the structure's order.", "We haven't compared a gradient at Fr with measurement, so the known error doesn't cover it.", "The values leave out spin–orbit coupling.", "The remaining notes are on the crystal's structure and ground state.", "Nearly all the compounds of Fr from which the hull is built are copies of like elements' compounds, so a missing competing phase is likelier than usual.", "The gap of a halide in r²SCAN is typically 25 to 35% too narrow, by our tests.", "With spin–orbit coupling a gap in r²SCAN is usually too narrow, so it needn't be nearer the real one than the gap without."], "caution": "Some of these results are doubtful; see the notes after them.", "values": {"sites": {"Fr": {"Vzz_1e21_V_per_m2": 15.7, "asymmetry": 0.57}, "Li": {"Vzz_1e21_V_per_m2": 0.102, "asymmetry": 0.3, "Vzz_axis": "at 88° to its shortest bond (to F)", "isotope": "7Li", "quadrupole_coupling_size_MHz": 0.098, "highest_NQR_line_MHz": 0.05}, "F1": {"Vzz_1e21_V_per_m2": -0.65, "asymmetry": 0.99}, "F2": {"Vzz_1e21_V_per_m2": -0.87, "asymmetry": 0.23}, "F3": {"Vzz_1e21_V_per_m2": -0.61, "asymmetry": 0.78}}}, "structure": {"cell": {"a": 6.103, "b": 11.933, "c": 8.248, "beta": 91.46}, "sites": [["Fr", "8f", 0.2455, 0.093, 0.4301], ["Li", "8f", 0.2487, 0.2031, 0.8616], ["F", "4e", 0, 0.3269, 0.25], ["F", "4e", 0, 0.8448, 0.25], ["F", "8f", 0.2401, 0.3551, 0.928]], "relaxed_in": "r²SCAN", "starting_structure": "a guess, made by putting other elements into another crystal's structure, with its cell estimated from like compounds, by learned potentials and a fit to DFT's volumes"}, "ground_state": {"method": "r²SCAN", "program": "dft", "energy_above_hull_meV_per_atom": 0, "magnetic_order": "none"}, "notes_on_the_results": {"notes": ["Where the asymmetry is near 1, Vzz's sign and axis say little."]}, "run_times": {"this_property": ["r²SCAN single point with electric field gradients (16 atoms, 144 k-points): 9 s on 16 vCPUs (Intel Xeon)."]}}